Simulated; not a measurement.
{"fragment": "Ti(CH3CH(CH3)O)4", "formula": "TiC12H28O4", "covered_by": "I*, 8 in the cell, or 4.4 a nm²", "face": "C54-TiSi₂(111)", "about": "Part of a network of reactions for the thermal atomic layer deposition of TiSi2 on itself. The slab was cut from the crystal at rev-vdW-DF2's lattice (a = 4.805, b = 8.267, c = 8.541 Å), and is 6.9 Å thick, with its lowest 42% of atoms held and Si outermost. In rev-vdW-DF2 it had the lowest surface energy of 26 endings of 9 low-index faces that aren't polar, each in its smallest cell, at chemical potentials midway between those of the film's equilibria with its two neighbouring solids. In rev-vdW-DF2's tests of this slab with Cl, CO and an adatom, a finer k-mesh than the energies' moved an energy of adsorption by up to 0.01 eV (1.1%), a wider cell (where the site was the same) by 0.006 eV (0.5%), and more held layers by 0.04 eV (3.5%), where the percentages are of those energies' mean size. The film is taken to be this form of the crystal, though it may grow in another, or be amorphous.", "method": "Plane-wave PAW DFT in our DFT code. rev-vdW-DF2 made the structures and vibrations, from starts that learned potentials proposed, and r²SCAN+rVV10, optB88-vdW and RPBE are single points on those structures. optB88-vdW is close kin to rev-vdW-DF2, so their agreement shows little. RPBE has no dispersion, so it binds large fragments too weakly, to the slab and to each other. A star marks what is adsorbed. Energies are electronic, with no zero-point energy unless they say so. PET-MAD ran with D3 dispersion. The slab is Ti32Si64, with its lowest 40 atoms held, in a cell of 1.82 nm² by 30 Å, with a dipole correction. Its k-mesh is 2×2 shifted for structures and 2×2 shifted for energies, which are extrapolated from a Gaussian smearing of 0.2 eV. Each energy had a search for lower electronic states. rev-vdW-DF2's also tested for a magnet, and the other methods have spin only where it found one. In a bond or a structure the slab's atoms are marked (s) and the layer's (l), and z is from the slab's highest atom under the layer alone. Atoms count as bonded within 1.22 times the sum of their covalent radii plus 0.1 Å, and hollows of different stacking aren't told apart. Wavenumbers are with the slab held still, so by the reduced mass the stretch of a bond to one of its atoms is too low, by up to about half where that atom is much the lighter. The layer is held still too, so the stretch of a heavy atom's bond to one of its light atoms can be several times too low. The layer's copies are spectators, and whatever the equation names is added to them. Every structure has that same count, which stay whole on the slab but are arranged anew, and its energy is taken against the layer alone, as its own search arranged it, which needn't be the lowest way. What is added can squeeze the spectators into the rest of a small cell, which can cost more than on a wide face at this coverage. Only a metal atom that is added, bare or in a complex, may bond to spectators, and not if one of its ligands is their like. Any other bond to one counts as another species, and so as another step. Whether such a layer would form, or last at a process's temperature, isn't tested here.", "the_layer_alone_in_rev-vdW-DF2": {"copies_by_their_bonds": {"I to 1 Si and 1 Ti": 8}}, "known_errors": ["Against 9 binding energies of H, O and small molecules on Ru, Rh and Ir, derived from measurements, the mean absolute error was 0.33 eV (29% of the mean size) in rev-vdW-DF2, 0.49 (43%) in r²SCAN+rVV10, 0.33 (29%) in optB88-vdW and 0.29 (25%) in RPBE. In rev-vdW-DF2, all of them were too strong. RPBE's error is mostly that of NH₃ and two alkanes, which it binds too weakly or not at all. In rev-vdW-DF2, 7 differences between them of over 0.2 eV (0.61 on average) were 25% off, and 100% had the right sign. So rev-vdW-DF2 missed our pass mark (0.2 eV and 25%, with differences under 50% off and 85% right in sign). Trends between faces are barely tested. No measured case had a halogen, a precursor or a large ligand, or was on Mo or a compound.", "In all 26 whole reactions that were checked against tabulated enthalpies (of metal halides, carbonyls and RuO₄), all four methods put the way from the gaseous precursor to the film too far uphill, by a mean 1.6 to 1.9 eV a molecule (47% to 57% of the mean size). Their spread doesn't show this error, and how it's shared among the steps is unknown.", "That check is of clean faces. Among spectators only two values were checked, water's binding among O on Ru and CO's barrier to burning among O on Rh (with 0.44 of a layer, against the measured 0.5), and the mean absolute error was 0.18 eV (20% of the mean size) in rev-vdW-DF2, 0.33 (37%) in r²SCAN+rVV10, 0.18 (21%) in optB88-vdW and 0.27 (30%) in RPBE. These are too few for a pass.", "A lower arrangement may exist. A fragment that is no step's reactant has seldom had such a start.", "Of 161 random states and tops on covered faces, a search twice as long from another seed found one lower by over 0.1 eV for 29 (18%), by 1.12 eV at most, and only a higher one for 25. It found one for 1 of the 2 that had none.", "In 14 random cases with no spin in the narrower cells, VASP's r²SCAN+rVV10 gave the saddles' heights over their two ends within 0.008 eV of this program's on average (1.0% of their mean size), and 0.04 eV at worst."], "search": "The learned potential PET-MAD relaxed 56 starts, and then 72 changes to the lowest. The starts brought the free molecule down onto the layer or into a hole in it, or took its poses from the clean face, so a lower form may lie behind a barrier. One more had DFT's state on the clean face, held while the spectators settled. Another learned potential relaxed the lowest again. DFT relaxed 5 of the proposed structures.", "reaction": "Ti(CH3CH(CH3)O)4(g) → Ti(CH3CH(CH3)O)4*", "its_energy_eV": {"covered": {"rev-vdW-DF2": -0.76, "r²SCAN+rVV10": -0.83, "optB88-vdW": -1.05, "RPBE": 0.36, "range": "1.41 eV, 188% of their mean size (0.29 eV without RPBE)", "signs": "differ, but only by RPBE's"}, "clean": {"rev-vdW-DF2": -1.92, "r²SCAN+rVV10": -2.08, "optB88-vdW": -2.16, "RPBE": 0.31}}, "rise_from_the_clean_face_eV": {"rev-vdW-DF2": 1.16, "r²SCAN+rVV10": 1.25, "optB88-vdW": 1.12, "RPBE": 0.06, "range": "1.19 eV, 133% of their mean size (0.13 eV without RPBE)", "signs": "agree"}, "entrance": {"about": "A rough estimate of what it costs to get through the layer. PET-MAD pressed the molecule through the layer onto the slab and lifted it off in several ways, and DFT relaxed only the highest point of the lowest one or two, with the height of its centre held and springs that keep its bonds from stretching far, which can raise it. A point whose layer then moved by over 0.8 Å is passed over, so the easiest way in may be lower. It lay 1.8 Å from the slab. That is no saddle, it includes any rearranging of the layer, and the factor has no entropy. In rev-vdW-DF2 it takes 1.7 eV/Å to hold it there, so it's on a steep slope, and the top lies elsewhere. The layer moved by up to 0.4 Å in that relaxation, so a point further in may lie higher.", "above_the_free_molecule_eV": {"r²SCAN+rVV10": 0.95, "optB88-vdW": 0.72, "RPBE": 5.49, "signs": "agree"}, "°C": [200, 300, 400], "log10_Boltzmann_factor": {"rev-vdW-DF2": [-11.4, -9.4, -8.0], "r²SCAN+rVV10": [-10.1, -8.3, -7.1], "optB88-vdW": [-7.7, -6.4, -5.4], "RPBE": [-58.5, -48.3, -41.1], "range": [50.8, 41.9, 35.7], "range_without_RPBE": [3.7, 3.0, 2.6]}}, "in_rev-vdW-DF2": {"bonded": "it lies clear of the slab", "bonded_on_the_clean_face": "Ti to 2 Si and 1 Ti; O to 1 Si (×2)", "bonds_to_the_slab_Å": "none, and the nearest contact is 3.99 Å", "own_bonds_Å": {"C2–C6": 1.52, "C6–C8": 1.52, "Ti1–O12": 1.81, "C6–O12": 1.42, "C13–C17": 1.52, "C17–C19": 1.53, "Ti1–O23": 1.81, "C17–O23": 1.42, "C24–C28": 1.52, "C28–C30": 1.52, "Ti1–O34": 1.81, "C28–O34": 1.42, "C35–C39": 1.52, "C39–C41": 1.52, "Ti1–O45": 1.81, "C39–O45": 1.42}, "bader_charge_e": -0.07, "bader_charges_e": {"Ti1": 2.17, "C2": 0.03, "C6": 0.54, "C8": 0.02, "O12": -1.11, "C13": 0.03, "C17": 0.54, "C19": 0.02, "O23": -1.13, "C24": 0.03, "C28": 0.53, "C30": 0.02, "O34": -1.11, "C35": 0.03, "C39": 0.54, "C41": 0.03, "O45": -1.1}, "work_function_eV": {"the_layer_alone": 4.77, "with_it": 4.59}, "wavenumbers_cm-1": "16 20 26 27 30 35 37 39 42 45 48 51 53 65 67 69 72 74 135 150 167 204 213 225 230 232 235 259 269 273 279 287 331 340 347 390 407 410 418 444 457 459 464 546 598 608 618 836 837 842 844 897 898 900 901 911 912 912 913 984 985 993 1005 1102 1106 1111 1114 1114 1115 1117 1138 1145 1147 1149 1156 1307 1308 1310 1311 1313 1314 1316 1318 1341 1341 1342 1344 1358 1358 1359 1361 1423 1424 1424 1428 1429 1430 1431 1433 1436 1436 1437 1440 1450 1452 1453 1455 2857 2861 2865 2876 2929 2933 2935 2938 2939 2939 2942 2946 3000 3003 3004 3007 3008 3009 3011 3011 3011 3012 3012 3013 3015 3017 3017 3022", "to_the_nearest_spectators_Å": ["H7–I(l) 3.13", "H9–I(l) 3.33", "H4–I(l) 3.34"], "structure_Å": "Ti1 0.00 0.00 5.54; C2 -3.18 -2.56 5.37; H3 -3.19 -2.33 6.44; H4 -3.85 -1.86 4.85; H5 -3.57 -3.58 5.22; C6 -1.76 -2.45 4.83; H7 -1.77 -2.67 3.74; C8 -0.80 -3.41 5.53; H9 0.22 -3.29 5.13; H10 -1.11 -4.45 5.37; H11 -0.78 -3.20 6.61; O12 -1.31 -1.11 4.97; C13 3.58 -1.59 5.43; H14 3.17 -2.54 5.03; H15 4.67 -1.62 5.34; H16 3.31 -1.53 6.50; C17 2.99 -0.40 4.68; H18 3.25 -0.50 3.60; C19 3.53 0.93 5.19; H20 3.31 1.04 6.26; H21 3.08 1.77 4.65; H22 4.62 0.98 5.06; O23 1.58 -0.43 4.77; C24 -1.09 4.02 5.08; H25 -0.14 4.24 4.58; H26 -1.85 4.74 4.73; H27 -0.95 4.15 6.17; C28 -1.53 2.59 4.78; H29 -1.65 2.48 3.68; C30 -2.84 2.22 5.47; H31 -2.75 2.35 6.56; H32 -3.10 1.17 5.26; H33 -3.66 2.86 5.10; O34 -0.49 1.70 5.19; C35 -1.65 -0.20 8.91; H36 -1.53 -1.29 9.07; H37 -2.06 0.24 9.83; H38 -2.38 -0.06 8.10; C39 -0.31 0.43 8.55; H40 -0.46 1.52 8.38; C41 0.73 0.24 9.64; H42 0.90 -0.83 9.82; H43 1.69 0.70 9.34; H44 0.40 0.70 10.58; O45 0.17 -0.14 7.34; I(l) -2.95 -5.03 2.05; I(l) 1.50 -3.22 2.06; I(l) -3.43 -0.07 2.05"}, "notes": ["Ti(CH3CH(CH3)O)4* is bound differently on the clean face (Ti to 2 Si and 1 Ti; O to 1 Si (×2)), so the two faces' values are of unlike states."], "run_times": ["a search for a fragment's layers with the learned potential PET-MAD (116 atoms): 2,469 s on 16 vCPUs (AMD EPYC).", "anneals by molecular dynamics, and relaxations with a learned potential, and not DFT (104 atoms): 116 s on one shared H100.", "relaxations with a learned potential, and not DFT, 2 runs (104 to 149 atoms): 1 to 2 s each on one shared H100.", "rev-vdW-DF2 relaxation of a slab in our DFT code, 9 runs (104 to 149 atoms): 99 to 1,024 s each on 16 vCPUs (AMD EPYC, Intel Xeon).", "rev-vdW-DF2 single point on a slab in our DFT code, with a search for lower electronic states, 7 runs (104 to 149 atoms): 33 to 1,104 s each on 16 vCPUs (AMD EPYC, Intel Xeon).", "a search for a fragment's poses with the learned potential PET-MAD (141 atoms): 2,427 s on 16 vCPUs (Intel Xeon).", "a search for a fragment's poses among spectators with the learned potential PET-MAD (149 atoms): 2,268 s on 16 vCPUs (Intel Xeon).", "a search for spectators' places around a held fragment with the learned potential PET-MAD (149 atoms): 167 s on 16 vCPUs (Intel Xeon).", "r²SCAN+rVV10 single point on a slab in our DFT code, with a search for lower electronic states, 4 runs (104 to 149 atoms): 124 to 282 s each on 16 vCPUs (AMD EPYC, Intel Xeon).", "optB88-vdW single point on a slab in our DFT code, with a search for lower electronic states, 4 runs (104 to 149 atoms): 45 to 86 s each on 16 vCPUs (AMD EPYC).", "RPBE single point on a slab in our DFT code, with a search for lower electronic states, 4 runs (104 to 149 atoms): 39 to 74 s each on 16 vCPUs (AMD EPYC, Intel Xeon).", "rev-vdW-DF2 force constants of an adsorbate by finite differences in our DFT code, 8 runs (149 atoms): 863 to 3,870 s each on 16 vCPUs (AMD EPYC, Intel Xeon).", "rev-vdW-DF2 relaxation with a molecule's height held in our DFT code, with the learned potential PET-MAD choosing the steps, 2 runs (149 atoms): 236 to 617 s each on 16 vCPUs (AMD EPYC)."]}